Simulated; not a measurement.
{"formula": "MgCdTe2", "space_group": "R3m", "property": "core-level shift in X-ray photoemission", "of": {"line": "Te 3d", "reference": "NiTe₂, in space group 164"}, "method": {"name": "r²SCAN without spin–orbit coupling, with a core electron taken out of one atom in a supercell of 64 atoms, and the valence electrons relaxed (ΔSCF). Our own script subtracts the reference crystal's result", "program": "VASP 6.6.1, with our DFT code and pydefect 0.10.1 for a charged supercell's images", "known_error": "In our tests on 31 lines of mostly covalent crystals with a gap and no oxygen or halogen, it missed the measured shifts by 0.3 eV on average, usually too high, and by about 0.9 in diamond, AlN and ZnS, while in ionic oxides most shifts were about 1 eV too high."}, "notes": ["The hole leaves the supercell charged. The screening part includes a correction of +0.26 eV for its periodic images, with the electrons' permittivity of 6.0 to 6.1 that our DFT code gives in r²SCAN.", "Counted from the valence band's top, as the known error's measurements of such crystals are too, a shift tells as much of that top as of the atom's charge. Counted from the Fermi level, as most spectra are, the line would lie higher by up to that top's real distance from the conduction band. The top is r²SCAN's, whose error differs between kinds of state, so a small shift between two crystals with unlike tops may be the functional's.", "If the valence band's top is mainly of the p states of Te, spin–orbit coupling would raise it, and the shift with it, by tenths of an eV.", "The sites of Te are numbered as the structure lists them, and a value without a site is the mean over its atoms.", "A positive shift is a higher binding energy than the reference's. The initial-state part is from the level's depth in the ground state, and the screening part is positive where the hole is screened less well than in the reference. Satellites, vibrations and surfaces are left out.", "The level's depth is from the crystal's own cell, and the screening part from two runs of the supercell with the same settings, with the hole and without. There the hole's atom is a species of its own, and the others may have softer PAW files.", "The reference was calculated at its measured structure.", "The remaining notes are on the crystal's structure and ground state.", "The gap in r²SCAN+rVV10 is typically 20 to 30% too narrow, by our tests.", "With spin–orbit coupling a gap in r²SCAN+rVV10 is usually too narrow, so it needn't be nearer the real one than the gap without."], "structure": {"cell": {"a": 4.585, "c": 22.399}, "sites": [["Mg", "3a", 0, 0, 0], ["Cd", "3a", 0, 0, 0.4986], ["Te", "3a", 0, 0, 0.3725], ["Te", "3a", 0, 0, 0.8755]], "relaxed_in": "r²SCAN+rVV10", "starting_structure": "a calculated one from the Alexandria database"}, "values": {"binding_energy_from_the_valence_band_top_eV": 571.83, "binding_energy_shift_eV": -0.79, "initial_state_part_eV": -1.95, "screening_part_eV": 1.17, "binding_energy_from_the_valence_band_top_by_site_eV": {"Te1": 571.86, "Te2": 571.81}, "binding_energy_shift_by_site_eV": {"Te1": -0.76, "Te2": -0.81}, "initial_state_part_by_site_eV": {"Te1": -2.03, "Te2": -1.88}, "screening_part_by_site_eV": {"Te1": 1.27, "Te2": 1.06}, "counted_from": "the valence band's top", "reference_counted_from": "the Fermi level"}, "ground_state": {"method": "r²SCAN+rVV10", "program": "our DFT code", "energy_above_hull_meV_per_atom": 2, "magnetic_order": "none"}, "run_times": {"this_property": ["Our DFT code, r²SCAN DFPT permittivity and Born charges with their ground state (4 atoms, 196 k-points, further k-points of its own for the field's response): 54 s on 4 vCPUs (AMD EPYC).", "pydefect, image-charge correction: 1 s on 4 vCPUs (AMD EPYC).", "Its runs, timed or not, include those on its reference."]}}